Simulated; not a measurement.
{"material": "amorphous SiO₂/largely crystalline HfO₂ with an oxide layer of 75% Sr and 25% Y", "family": "dipole layers between amorphous silica and largely crystalline hafnia", "design": {"dopant": "Y", "codopant": "Sr", "share": 75}, "added_cations_1e14_per_cm2": {"Sr": 5.44, "Y": 1.81}, "method": "Learned potentials made this structure. NEP89 quenched the two films, and PET-MAD relaxed them, and then, with every mass set to 25 u, melted the middle of the stack at 5000 K, held it at 3200 K for 4.5 ps, cooled it to 1400 K in 9 ps and then to 100 K, and relaxed it. r²SCAN at 500 eV (PAW, Γ point, dipole correction) then relaxed it for up to 12 steps, towards 0.12 eV/Å. Atoms tagged 0 stayed where the potentials put them, and those tagged 2 moved as one body. The undoped stacks' and crystalline oxides' values were calculated beforehand in the DFT code, with the same PAW files. A threshold shift is the vacuum step of a blank, which is the same stack with a layer of HfO₂, less this stack's.", "check_against_measurements": "This method missed its check: for six elements, differences between mean shifts were 0.32 V off, where 0.25 was allowed and predicting no change gives 0.44. That supports a large change's direction, and not its size. The other quantities are unchecked. Measured with Sr alone, in other stacks: the most negative of five caps of unknown dose (Kirsch et al., Applied Physics Letters, 2008), whose shifts were 0.25 to 0.6 V in size (Sivasubramani et al., VLSI Symposium 2007). Measured with Y alone, in other stacks: −0.14 V for 0.1 nm of its oxide, and −0.22 V for 0.7 nm (Zheng et al., IEEE Transactions on Electron Devices, 2022).", "limits": "There is no silicon channel, gate metal or fixed charge, and the layer was put at the interface by hand. The potentials have no explicit long-range electrostatics. PET-MAD's energies favour large dipoles more than r²SCAN's do, so it probably exaggerates differences between layers. The slab's free faces can set its gap. The melt's height is fixed by an assumed volume for each oxide, which the added thickness mostly repeats.", "note": "This is one small glass. Its step scatters from glass to glass by 0.6 to 1.2 V, depending on the layer, so only the mean of many is a prediction. A state's shares are as the DFT code divides it among the atoms, and another division would give other shares.", "zero_of_the_shifts": "The blank only adds HfO₂ to HfO₂, which should shift nothing, yet its vacuum step lies 0.26 ± 0.05 V from that of the stack with no layer, for an unknown cause. So the zero of these shifts is unsure by about that much, and those from the blank were mostly more negative than the measured ones.", "threshold_shift_of_all_cells_V": {"mean": -1.021, "standard_error": 0.069, "cells": 126, "mean_from_the_stack_with_no_layer": -0.76}, "r2SCAN": {"vacuum_step_hafnia_less_silica_eV": -0.42, "slab_gap_eV": 3.906, "highest_filled_state_shares": {"Si": 0.0, "O": 0.93, "Hf": 0.0, "Sr": 0.02, "Y": 0.04}, "lowest_empty_state_shares": {"Si": 0.17, "O": 0.66, "Hf": 0.03, "Sr": 0.12, "Y": 0.02}, "threshold_shift_V": -1.601, "largest_force_left_eV_per_angstrom": 1.547, "dopants": {"Sr": {"effective_coordination_number": 4.77, "oxygen_bond_angstrom": 2.508, "share_of_its_oxygens_on_Si": 0.32, "share_of_its_oxygens_on_Hf": 0.64}, "Y": {"effective_coordination_number": 4.92, "oxygen_bond_angstrom": 2.256, "share_of_its_oxygens_on_Si": 0.42, "share_of_its_oxygens_on_Hf": 0.5}}, "Si_O_Si_bridges": 45, "oxygens_on_one_Si": 6, "O_O_bonds": 0}, "structure_from_the_learned_potentials": {"cell_angstrom": [10.5, 10.5, 29.0], "elements": "Si O O Si O O Si O O O O O O O O O O O Si Si O Si O O O O Si Si O O Si O O Si Si O Si O Si Si O O O O Si Si O O O O O O O Si Si O O O Si Si Si O O Si O O O Si O O O Si O Hf Hf O Hf O O O Hf O O Hf O O O O O O Hf Hf Hf O O O O Hf O Hf Hf O O Hf Hf O O Hf O Hf Hf O Hf O Hf O Hf O O O O O Hf O O Hf O O O Hf O O O O O O O O O O O Hf O Hf O O Sr O O Sr Sr Sr O Sr O Y Y O O O Sr", "tags": "11011001011100100110111101100100010001010000011110010010001101101000101011122212211221222112121122221112122112222112111122112212112121122122111211111111111111111", "positions_angstrom": [[2.021, 1.486, 12.053], [3.45, 6.826, 9.633], [6.627, 9.704, 5.363], [9.875, 0.989, 11.149], [5.458, 5.929, 11.674], [6.718, 4.893, 7.557], [4.509, 2.993, 8.27], [5.875, 2.916, 9.149], [7.6, 8.615, 7.654], [2.352, 2.927, 12.808], [0.814, 4.89, 13.696], [7.169, 9.74, 10.05], [5.556, 5.339, 5.219], [1.045, 4.351, 5.88], [3.881, 9.568, 9.735], [8.348, 3.036, 8.22], [1.243, 9.675, 5.494], [7.329, 4.704, 10.193], [3.042, 8.264, 10.243], [0.204, 8.68, 6.27], [4.395, 7.245, 13.917], [7.114, 10.278, 11.59], [3.086, 0.448, 12.555], [1.44, 8.417, 10.181], [4.457, 6.346, 7.339], [8.432, 0.71, 11.801], [4.182, 6.614, 12.473], [7.862, 9.688, 6.439], [9.864, 2.401, 6.183], [1.196, 4.32, 10.872], [4.021, 10.445, 8.379], [7.293, 3.114, 5.772], [2.915, 6.08, 5.246], [0.916, 3.006, 9.886], [3.371, 5.82, 8.402], [4.822, 3.277, 6.69], [7.117, 3.914, 8.8], [10.257, 10.391, 10.036], [1.555, 5.878, 6.136], [6.877, 6.126, 10.857], [3.652, 4.265, 8.819], [3.831, 10.454, 5.259], [1.917, 5.953, 7.717], [3.85, 1.557, 8.469], [6.113, 4.17, 6.218], [1.719, 4.442, 12.465], [6.688, 7.198, 9.661], [9.492, 8.118, 13.467], [5.783, 0.551, 11.992], [1.891, 1.73, 6.112], [5.171, 9.845, 7.398], [2.009, 1.898, 10.445], [8.015, 0.734, 6.928], [0.844, 2.901, 6.616], [8.027, 7.67, 13.092], [9.223, 9.119, 5.762], [2.683, 10.059, 7.544], [0.941, 3.118, 8.23], [0.068, 8.92, 9.46], [7.676, 8.418, 9.25], [2.395, 0.167, 6.057], [3.626, 8.024, 11.751], [7.033, 8.976, 12.618], [8.362, 2.306, 6.749], [0.474, 1.017, 12.368], [4.749, 7.971, 5.34], [0.517, 7.113, 5.878], [4.431, 6.442, 5.725], [9.211, 8.057, 9.701], [0.293, 8.938, 7.877], [9.967, 2.425, 10.382], [5.069, 9.499, 5.799], [10.464, 9.082, 18.019], [6.226, 2.276, 19.603], [9.27, 0.364, 18.109], [3.741, 9.13, 21.961], [4.858, 7.382, 22.25], [6.223, 0.379, 23.722], [3.165, 3.802, 16.162], [3.739, 5.635, 21.962], [4.856, 0.38, 22.247], [10.292, 7.368, 20.086], [8.662, 3.534, 16.437], [7.522, 9.124, 23.351], [3.741, 2.133, 21.96], [2.284, 7.295, 19.892], [8.991, 5.628, 21.962], [6.267, 2.125, 21.764], [8.666, 0.374, 23.773], [10.254, 5.568, 18.118], [8.998, 7.307, 18.376], [2.273, 9.129, 23.355], [1.185, 5.587, 19.571], [3.417, 3.882, 23.774], [4.97, 5.703, 18.08], [5.005, 3.88, 20.092], [8.666, 3.873, 23.772], [4.856, 3.883, 22.248], [8.67, 7.376, 23.779], [7.518, 2.124, 23.348], [3.42, 9.979, 16.826], [7.903, 1.774, 18.572], [2.675, 1.94, 18.197], [2.27, 2.131, 23.35], [3.69, 7.314, 18.439], [0.974, 3.881, 23.724], [8.992, 9.124, 21.961], [1.126, 9.017, 19.664], [8.898, 7.575, 16.433], [10.11, 7.376, 22.253], [10.106, 3.876, 22.248], [1.021, 9.119, 21.771], [7.521, 5.625, 23.351], [0.121, 0.386, 20.024], [6.254, 9.028, 19.631], [3.422, 7.383, 23.781], [1.24, 2.243, 19.581], [7.483, 7.333, 19.802], [7.214, 6.924, 14.242], [5.467, 0.403, 20.073], [6.269, 9.122, 21.767], [6.229, 7.376, 23.724], [3.719, 3.816, 18.041], [2.459, 5.704, 17.918], [6.224, 3.879, 23.722], [2.27, 5.631, 23.354], [2.36, 3.934, 19.715], [1.017, 2.124, 21.766], [10.452, 2.218, 18.031], [8.967, 3.898, 18.39], [6.268, 5.626, 21.766], [3.07, 8.039, 16.56], [1.018, 5.625, 21.768], [10.343, 3.836, 20.088], [2.772, 9.56, 18.751], [3.416, 0.382, 23.772], [8.99, 2.124, 21.958], [5.175, 8.793, 17.958], [0.979, 7.376, 23.729], [0.975, 0.381, 23.723], [7.889, 9.435, 18.531], [6.377, 5.606, 19.567], [4.993, 7.373, 20.14], [10.106, 0.375, 22.249], [3.087, 5.4, 12.479], [7.533, 3.906, 19.848], [1.304, 2.363, 15.927], [8.044, 6.602, 11.827], [1.919, 0.094, 15.783], [2.698, 5.943, 15.368], [8.938, 5.502, 15.096], [6.595, 8.315, 16.068], [6.485, 2.85, 14.309], [5.271, 2.905, 12.489], [7.761, 5.617, 18.027], [4.588, 9.638, 13.339], [7.068, 2.104, 16.112], [5.462, 2.65, 17.751], [8.812, 0.438, 16.205], [4.934, 10.139, 15.402], [10.387, 9.213, 15.363]]}, "structure_after_r2SCAN": {"cell_angstrom": [10.5, 10.5, 29.0], "elements": "Si O O Si O O Si O O O O O O O O O O O Si Si O Si O O O O Si Si O O Si O O Si Si O Si O Si Si O O O O Si Si O O O O O O O Si Si O O O Si Si Si O O Si O O O Si O O O Si O Hf Hf O Hf O O O Hf O O Hf O O O O O O Hf Hf Hf O O O O Hf O Hf Hf O O Hf Hf O O Hf O Hf Hf O Hf O Hf O Hf O O O O O Hf O O Hf O O O Hf O O O O O O O O O O O Hf O Hf O O Sr O O Sr Sr Sr O Sr O Y Y O O O Sr", "tags": "11011001011100100110111101100100010001010000011110010010001101101000101011122212211221222112121122221112122112222112111122112212112121122122111211111111111111111", "positions_angstrom": [[2.098, 1.449, 11.981], [3.454, 6.837, 9.624], [6.627, 9.704, 5.363], [9.925, 0.993, 11.154], [5.654, 6.036, 11.699], [6.718, 4.893, 7.557], [4.509, 2.993, 8.27], [5.878, 2.924, 9.126], [7.6, 8.615, 7.654], [2.327, 2.891, 12.779], [1.022, 5.075, 13.507], [7.144, 9.872, 9.995], [5.556, 5.339, 5.219], [1.045, 4.351, 5.88], [3.892, 9.57, 9.73], [8.348, 3.036, 8.22], [1.243, 9.675, 5.494], [7.402, 4.743, 10.134], [3.072, 8.27, 10.269], [0.204, 8.68, 6.27], [4.42, 7.156, 13.916], [7.144, 10.287, 11.6], [3.117, 0.413, 12.57], [1.464, 8.444, 10.2], [4.457, 6.346, 7.339], [8.5, 0.676, 11.804], [4.302, 6.594, 12.435], [7.862, 9.688, 6.439], [9.864, 2.401, 6.183], [1.326, 4.334, 10.77], [4.021, 10.445, 8.379], [7.293, 3.114, 5.772], [2.915, 6.08, 5.246], [0.955, 2.993, 9.872], [3.371, 5.82, 8.402], [4.822, 3.277, 6.69], [7.117, 3.914, 8.8], [10.339, 10.48, 9.958], [1.555, 5.878, 6.136], [7.021, 6.16, 10.83], [3.652, 4.265, 8.819], [3.831, 10.454, 5.259], [1.917, 5.953, 7.717], [3.85, 1.557, 8.469], [6.113, 4.17, 6.218], [1.889, 4.46, 12.332], [6.737, 7.27, 9.685], [9.655, 8.383, 13.132], [5.894, 0.575, 12.207], [1.891, 1.73, 6.112], [5.171, 9.845, 7.398], [2.043, 1.866, 10.39], [8.015, 0.734, 6.928], [0.844, 2.901, 6.616], [8.27, 7.692, 12.904], [9.223, 9.119, 5.762], [2.683, 10.059, 7.544], [0.941, 3.118, 8.23], [0.102, 8.969, 9.47], [7.681, 8.514, 9.27], [2.395, 0.167, 6.057], [3.667, 7.995, 11.759], [7.109, 8.862, 12.451], [8.362, 2.306, 6.749], [0.56, 0.949, 12.338], [4.749, 7.971, 5.34], [0.517, 7.113, 5.878], [4.431, 6.442, 5.725], [9.216, 8.171, 9.729], [0.293, 8.938, 7.877], [10.015, 2.465, 10.445], [5.069, 9.499, 5.799], [11.652, 8.587, 17.49], [7.549, 1.821, 19.022], [10.558, -0.132, 17.609], [5.078, 8.613, 21.372], [6.195, 6.864, 21.66], [7.56, -0.139, 23.133], [4.303, 3.506, 15.363], [5.076, 5.118, 21.372], [6.193, -0.137, 21.658], [11.606, 6.788, 19.508], [10.165, 2.996, 15.869], [8.858, 8.607, 22.761], [5.078, 1.615, 21.37], [3.64, 6.892, 19.289], [10.328, 5.11, 21.372], [7.604, 1.607, 21.174], [10.003, -0.143, 23.183], [11.679, 5.104, 17.494], [10.321, 6.792, 17.757], [3.61, 8.611, 22.765], [2.537, 5.077, 19.027], [4.754, 3.365, 23.184], [6.341, 5.18, 17.447], [6.358, 3.407, 19.514], [10.002, 3.356, 23.182], [6.192, 3.366, 21.658], [10.007, 6.859, 23.189], [8.855, 1.606, 22.759], [4.531, 9.885, 16.666], [9.225, 1.366, 17.95], [4.04, 1.438, 17.28], [3.607, 1.613, 22.76], [5.078, 6.803, 17.867], [2.311, 3.364, 23.134], [10.329, 8.607, 21.372], [2.376, 8.533, 19.12], [10.078, 7.197, 15.854], [11.447, 6.859, 21.664], [11.443, 3.358, 21.659], [2.358, 8.602, 21.181], [8.858, 5.108, 22.761], [1.243, -0.128, 19.483], [7.533, 8.55, 19.104], [4.759, 6.866, 23.191], [2.703, 1.584, 18.953], [8.793, 6.846, 19.109], [7.668, 6.913, 14.143], [6.807, -0.059, 19.489], [7.606, 8.605, 21.177], [7.566, 6.859, 23.134], [5.024, 3.365, 17.259], [3.844, 5.213, 17.403], [7.561, 3.362, 23.132], [3.607, 5.114, 22.764], [3.71, 3.321, 18.958], [2.354, 1.607, 21.176], [11.829, 1.627, 17.484], [10.37, 3.372, 17.849], [7.605, 5.109, 21.176], [3.956, 7.876, 16.572], [2.355, 5.107, 21.178], [11.769, 3.285, 19.478], [3.772, 9.834, 18.633], [4.753, -0.135, 23.183], [10.327, 1.606, 21.368], [6.239, 8.564, 17.528], [2.316, 6.858, 23.139], [2.312, -0.137, 23.134], [9.063, 9.069, 17.978], [7.728, 5.086, 18.968], [6.347, 6.833, 19.543], [11.443, -0.142, 21.659], [3.346, 5.262, 12.307], [8.905, 3.418, 19.292], [2.313, 1.936, 15.229], [8.3, 6.547, 11.712], [3.16, -0.378, 15.201], [2.809, 5.833, 15.324], [9.224, 5.116, 14.76], [7.849, 8.5, 15.707], [7.68, 2.919, 14.198], [5.484, 2.872, 13.363], [9.144, 5.042, 17.406], [4.684, 9.6, 13.495], [8.438, 1.743, 15.617], [6.794, 2.219, 17.154], [10.021, -0.042, 15.691], [5.994, 10.16, 15.247], [11.376, 8.818, 14.556]]}, "run_times": ["melt and quench of 2 cells with the learned potential PET-MAD, 64 runs (161 atoms): 2,506 to 7,075 s each on 4 vCPUs (AMD EPYC, Intel Xeon).", "r²SCAN relaxation, 128 runs (161 atoms): 135 to 1,122 s each on 16 vCPUs (AMD EPYC, Intel Xeon).", "HSE06 single point, 4 runs (161 atoms): 545 to 1,214 s each on 16 vCPUs (AMD EPYC, Intel Xeon)."]}